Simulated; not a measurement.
{"formula": "PtBi", "space_group": "P6_3/mmc", "property": "dilute substitutional solute", "of": {"solute": "Mn"}, "method": {"name": "r²SCAN supercell, relaxed in a fixed cell and corrected for its strain", "program": "dft", "known_error": "In pure non-magnetic metals, plain r²SCAN missed 22 measured heats of solution by 0.13 eV on average and up to 0.5, 32 changes of volume by 0.6 Å³ and up to 3.8, with transition metals' the worst, and 18 bindings with a vacancy by 0.07 eV and up to 0.2, and all three heats at saturation were 0.3 to 0.7 eV too high; no compound was checked."}, "notes": ["One atom of Mn took the place of one of Bi or Pt in a supercell of 48 atoms that repeats every 10.4 Å, and the atoms were relaxed in the fixed cell. Each of two unlike sites was calculated.", "The values leave out spin–orbit coupling."], "caution": "The crystal's structure or ground state is in some doubt; see the notes after the results.", "values": {"replaces": "Bi", "heat_of_solution_from_its_element_eV": -0.67, "chemical_potential_of_the_replaced_atom_for_that_heat_from_its_element_eV": -0.56, "heat_of_solution_at_saturation_eV": 0.85, "change_of_volume_Å3_per_solute_atom": -9.8, "solute_moment_μB": 4.4}, "structure": {"cell": {"a": 4.381, "c": 5.539}, "sites": [["Pt", "2a", 0, 0, 0], ["Bi", "2c", "1/3", "2/3", 0.25]], "relaxed_in": "r²SCAN", "starting_structure": "a measured one from the Crystallography Open Database"}, "ground_state": {"method": "r²SCAN", "program": "dft", "energy_above_hull_meV_per_atom": 0, "magnetic_order": "none"}, "notes_on_the_results": {"notes": ["Its heat of solution on Bi is −0.67 eV, counted from antiferromagnetic δ-Mn (space group Im-3m, lower in r²SCAN than its usual form), so dissolving it gives off heat. That is for the growth of the host that favours the solute most, with a chemical potential, counted from the element at 0 K, of −0.56 eV for Bi, in equilibrium with elemental Pt. The heat would be 0.22 eV on Pt, in the growth that favours each. So those differences needn't be site preferences. The Mn prefers the site of Bi to that of Pt by 1.17 eV where the host is grown poorest in Bi, and the site of Bi to that of Pt by 0.60 eV where it is poorest in Pt. At saturation the heat on Bi is 0.85 eV, with chemical potentials, counted from the elements at 0 K, of −1.24 eV for Mn and −0.27 eV for Bi, in equilibrium with solid PtBi₂ from the Materials Project and solid Mn₃Pt₅ (structure by analogy). That heat depends on how stable solid Mn₃Pt₅ really is, for which only a predicted structure was used. The higher the heat at saturation, the less dissolves.", "With the Mn on Bi, relaxing moves the nearest atoms: 6 Pt by 0.10 Å inwards. The Mn stays on the site, and as nearest neighbours has 6 Pt at 2.78 Å. By the cell's stress and the host's bulk modulus, each atom of Mn would shrink the crystal by 9.8 Å³, or 43% of a mean atom's volume. For the fixed cell's strain, 0.02 eV has been taken off its energy there. The Mn has a moment of 4.37 μB. A real solute's may fluctuate or be screened, which this calculation can't show, and its size and heat depend on it. The cell has a net moment of 4.66 μB, along the solute's.", "On Pt the Mn would change the volume by +1.6 Å³, has a moment of 3.99 μB, and has 2 Pt at 2.65 Å and 6 Bi at 2.95 Å.", "No site between the atoms was calculated. Each cell was relaxed again after the Mn had been pushed 0.3 Å off its place, so that no symmetry could hold it. That gained no more than 0.02 eV. A lower form may still have been missed. Zero-point motion and the entropy of vibrations are left out.", "The remaining notes are on the crystal's structure and ground state.", "Learned potentials relaxed some other structures of this formula and put them higher, and DFT didn't calculate them, so one may still be lower."]}, "run_times": {"this_property": ["Choice of a supercell: 4 s on 16 vCPUs (AMD EPYC).", "r²SCAN single point, 3 runs (4 atoms, 1,536 k-points): 11 to 13 s each on 4 vCPUs, summing to 36 s.", "r²SCAN single point, 4 runs (48 atoms, spin-polarised): from 36 s (3×3×3 k-mesh) to 3.2 min (128 k-points) on 16 vCPUs (AMD EPYC), summing to 6.9 min.", "r²SCAN relaxation in a fixed cell, 8 runs (48 atoms, 3×3×3 k-mesh): from 27 s (4 steps) to 4.9 min (spin-polarised, 5 steps) on 16 vCPUs (AMD EPYC), summing to 15 min.", "Together these used 5.8 vCPU-hours.", "Its runs, timed or not, include those on the perfect crystal, but not any shared ones behind its elements' energies and its competing phases."]}}